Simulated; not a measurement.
{"formula": "Y3MoO6", "space_group": "R-3", "property": "orbital make-up of the electronic states", "method": {"name": "r²SCAN+U (U = 2.7 eV on Mo), with Löwdin's projections of the states", "program": "our DFT code", "known_error": "In our tests on eleven compounds of Cr to Ni, VASP's U, which acts on other orbitals than our DFT code's, gave the d states 1 to 9 points more of the valence edge, in one made the lowest empty state another band's, and moved the d states' centre up by up to 0.4 eV and the anion's p down by up to 0.6 in the five where those were compared, while another choice of orbitals often changes a share by 10 to 60% of itself."}, "notes": ["Our DFT code projects the states on free atoms' orbitals, made orthogonal by Löwdin's method, and our own script averages over energy, so counts and shares are approximate.", "A shell's centre is the mean energy of the middle 80% of its filled states, over all its element's atoms, and its marks are the means around their 10% and 90% points. Its count includes its share of the bonds, so a formally empty shell has one too.", "What a shell has below the lowest energy that is counted, as in the 2s bands of N, O and F, is left out, so its count can be short.", "Energies are from the valence-band top, and states are counted down to −12 eV. A shell may have gaps between its marks, so its centre is a mean and needn't be a level. Weight in a distant band can pull a mark far out, and the centre too.", "The U lowers the filled states of the shell that it acts on and raises the empty ones, so these figures depend on its size.", "The shares of the highest filled and the lowest empty state are means over any states that are degenerate with them. Those within 0.3 eV can differ, since a flatter band nearby can outweigh that state.", "The rest of the states lies in shells that aren't named, such as most elements' outer s, or in no orbital, as between the atoms. At the lowest empty state it is so large that the named shells are a poor description. Most metals' empty p shells aren't projected on, so their neighbours' counts and shares take in part of that weight.", "The d shell of Y is wide enough to take in part of the neighbours' states, so its weight in the filled states can be too high.", "The remaining notes are on the crystal's structure and ground state.", "The gap in r²SCAN+U may be too narrow, but a U on Mo or W can also open a gap in a crystal that is really a metal.", "r²SCAN+U can choose the wrong magnetic order, or give one to a crystal that really has none."], "structure": {"cell": {"a": 9.477, "c": 10.972}, "sites": [["Y", "18f", 0.041, 0.2664, 0.2058], ["Mo", "3a", 0, 0, 0], ["Mo", "3b", 0, 0, 0.5], ["O", "18f", 0.0265, 0.2121, 0.4039], ["O", "18f", 0.0279, 0.1859, 0.8767]], "relaxed_in": "r²SCAN+U (U = 2.7 eV on Mo)", "starting_structure": "a calculated one from the Alexandria database"}, "values": {"filled_shells": {"Y 4d": {"electrons_per_atom": 1.2, "centre_eV": -3.85, "lower_mark_eV": -5.0, "upper_mark_eV": -2.4}, "Mo 4d": {"electrons_per_atom": 4.1, "centre_eV": -2.6, "lower_mark_eV": -5.2, "upper_mark_eV": -0.1}, "O 2p": {"electrons_per_atom": 5.0, "centre_eV": -3.36, "lower_mark_eV": -4.8, "upper_mark_eV": -2.1}}, "shares_within_0.3_eV_of_the_valence_band_top_percent": {"Mo 4d": 58, "O 2p": 35, "Y 4d": 4, "the rest": 3}, "shares_within_0.3_eV_of_the_conduction_band_bottom_percent": {"Y 4d": 35, "Mo 4d": 25, "O 2p": 6, "the rest": 34}, "shares_of_the_highest_filled_state_percent": {"Mo 4d": 61, "O 2p": 31, "Y 4d": 5, "the rest": 3}, "shares_of_the_lowest_empty_state_percent": {"Mo 4d": 8, "Y 4d": 4, "O 2p": 2, "the rest": 86}}, "ground_state": {"method": "r²SCAN+U", "program": "our DFT code", "energy_above_hull_meV_per_atom": 0, "magnetic_order": "antiferromagnetic"}, "run_times": {"this_property": ["Our DFT code, r²SCAN+U single point with density of states (40 atoms, 4×4×4 k-mesh, 8×8×8 k-mesh for the density of states, spin-polarised): 19 min on 16 vCPUs (AMD EPYC)."]}}